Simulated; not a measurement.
{"material": "amorphous Hf₀.₈B₀.₂O₁.₉ on Si", "family": "amorphous insulators on silicon, germanium and other cubic channels", "design": {"channel": "Si", "host": "Hf", "guest": "B", "share": 0.2, "nitrogen": 0}, "what": "one periodic stack of amorphous Hf₀.₈B₀.₂O₁.₉ and Si(001), with two interfaces", "formula": "Hf32B8O92Si88", "method": "A stack is periodic, with two abrupt interfaces on Si(001), and has no native oxide, interlayer, hydrogen or fixed charge. The insulator has just enough extra anions to take the electrons of the faces' cut bonds. The insulator was melted and quenched between the faces by the learned potential PET-MAD, with every mass set to 25 u, under restraints that keep the channel whole, its back bonds free of anions, the anions apart and the film unpolarised. Then r²SCAN relaxed it for up to about eight steps at one k-point, with the channel's inner planes held, and lined up the two sides by the potentials at their atoms. The insulator's edges are medians over 6 cells of the glass alone, which PET-MAD quenched and r²SCAN relaxed. They are from PBE0 with 1/ε∞ of exact exchange, in one snapshot of PET-MAD's zero-point and 300 K vibrations. The channel's edges are HSE06's at r²SCAN's lattice, with the valence edge raised as spin–orbit coupling raises r²SCAN's. The code is our DFT code, but for the channel's lattice and spin–orbit shift and the glass's ε∞, which are VASP's.", "check_against_measurements": {"summary": "This method failed its check, against internal photoemission from one group on 12 channels and photoemission from seven groups on silicon. Between channels, a change in the insulator's conduction edge over the channel's valence edge was 0.68 eV off (root mean square), where 0.5 was allowed and predicting no change gives 0.70. A change of insulator was 0.69 eV off for electrons, against 0.64, and 0.87 for holes, against 0.92. Without silica, both were about twice as far off as predicting no change. Against internal photoemission, the conduction edges of insulators other than silica lay 0.5 eV too low on silicon, on average, and 0.5 eV too high on germanium. Barriers for holes were 0.7 eV too high on average, and Al₂O₃'s and HfO₂'s on silicon 0.9 to 2.3 eV too high. Nine of the alloy channels weren't compared, SiGe among them. The channel's gap, which the barrier for electrons subtracts, is unchecked, as are the density, the permittivity and the bonds.", "properties": {}}, "caveats": ["The potential feels no long-range field, and it sets where the ions near the interface end up, and so the interface's dipole. Melting eight pairs again in r²SCAN moved their mean barriers by up to 0.7 eV, and the standard errors leave that out.", "A stack has a gap if r²SCAN gives it over 0.3 eV at its one k-point. The others are averaged in, and the mean is unsound if they are the majority.", "By our own rule, a cell is partly crystallised if its cations' strongest Bragg peak is over half a perfect crystal's. Glassy ones have 0.15 to 0.4 of it, and some lie between.", "The hybrid's gaps of these glasses can miss those of real films by about 2 eV either way. Silica's is 9.9 eV against a measured 8.9 (Afanas'ev and Stesmans, 2000)."], "against_photoemission": "This very pair wasn't compared. In the check's HfO₂ on Si, the insulator's conduction edge over the channel's valence edge is 0.65 eV below the median of 3 series of measurements (whose values span 0.1 eV), and the barrier for holes is 1.12 eV above the median of 6 series of measurements (whose values span 0.6 eV). In the check's Hf₀.₉Si₀.₁O₂ on Si, the insulator's conduction edge over the channel's valence edge is 0.25 eV below one group's measured value, and the barrier for holes is 0.63 eV above one group's measured value. This design may miss by another amount.", "this_stack": {"electron_barrier_ev": 2.807, "hole_barrier_ev": 2.394, "r2scan_gap_at_one_k_point_ev": 0.041}, "mean_of_all_stacks": {"electron_barrier_ev": 1.719, "hole_barrier_ev": 3.484, "percent_with_a_gap": 80.0}, "partly_crystallised": false, "strongest_bragg_peak_of_the_cations": 0.265, "mean_atom_of_the_channel_faces": {"bonds_to_insulator_anions": 1.875, "bonds_to_insulator_cations": 0.0, "bonds_along_the_face": 0.125, "share_with_under_four_bonds": 0.0}, "largest_force_left_ev_angstrom": 0.133, "quench_ps": 14.4, "structure_from_learned_potential": {"lattice_angstrom": [[10.88, 0.0, 0.0], [0.0, 10.88, 0.0], [0.0, 0.0, 29.741]], "sites_fractional": [["Si", 0.9724, 0.99, 0.454], ["Si", 0.2705, 0.2671, 0.4612], ["Si", 0.0161, 0.5116, 0.4556], ["Si", 0.2078, 0.7366, 0.4638], ["Si", 0.51, 0.0053, 0.4653], ["Si", 0.71, 0.2236, 0.4639], ["Si", 0.4724, 0.4783, 0.4525], ["Si", 0.7773, 0.7786, 0.4554], ["Si", 0.1258, 0.3687, 0.4128], ["Si", 0.3717, 0.1162, 0.4169], ["Si", 0.1167, 0.8753, 0.4122], ["Si", 0.3624, 0.6325, 0.4152], ["Si", 0.6191, 0.3675, 0.4122], ["Si", 0.8596, 0.131, 0.4131], ["Si", 0.6212, 0.8757, 0.4139], ["Si", 0.875, 0.625, 0.4119], ["Si", 0.9956, 0.2481, 0.3674], ["Si", 0.2484, 0.9978, 0.3679], ["Si", 0.9983, 0.7483, 0.3651], ["Si", 0.2477, 0.5003, 0.3669], ["Si", 0.4946, 0.2422, 0.3669], ["Si", 0.7445, 0.0001, 0.3662], ["Si", 0.4963, 0.7488, 0.3681], ["Si", 0.7475, 0.4966, 0.3675], ["Si", 0.125, 0.125, 0.3201], ["Si", 0.375, 0.375, 0.3201], ["Si", 0.125, 0.625, 0.3201], ["Si", 0.375, 0.875, 0.3201], ["Si", 0.625, 0.125, 0.3201], ["Si", 0.875, 0.375, 0.3201], ["Si", 0.625, 0.625, 0.3201], ["Si", 0.875, 0.875, 0.3201], ["Si", 0.0, 0.0, 0.2744], ["Si", 0.25, 0.25, 0.2744], ["Si", 0.0, 0.5, 0.2744], ["Si", 0.25, 0.75, 0.2744], ["Si", 0.5, 0.0, 0.2744], ["Si", 0.75, 0.25, 0.2744], ["Si", 0.5, 0.5, 0.2744], ["Si", 0.75, 0.75, 0.2744], ["Si", 0.125, 0.375, 0.2286], ["Si", 0.375, 0.125, 0.2286], ["Si", 0.125, 0.875, 0.2286], ["Si", 0.375, 0.625, 0.2286], ["Si", 0.625, 0.375, 0.2286], ["Si", 0.875, 0.125, 0.2286], ["Si", 0.625, 0.875, 0.2286], ["Si", 0.875, 0.625, 0.2286], ["Si", 0.0, 0.25, 0.1829], ["Si", 0.25, 0.0, 0.1829], ["Si", 0.0, 0.75, 0.1829], ["Si", 0.25, 0.5, 0.1829], ["Si", 0.5, 0.25, 0.1829], ["Si", 0.75, 0.0, 0.1829], ["Si", 0.5, 0.75, 0.1829], ["Si", 0.75, 0.5, 0.1829], ["Si", 0.125, 0.125, 0.1372], ["Si", 0.375, 0.375, 0.1372], ["Si", 0.125, 0.625, 0.1372], ["Si", 0.375, 0.875, 0.1372], ["Si", 0.625, 0.125, 0.1372], ["Si", 0.875, 0.375, 0.1372], ["Si", 0.625, 0.625, 0.1372], ["Si", 0.875, 0.875, 0.1372], ["Si", 0.0019, 0.0028, 0.0907], ["Si", 0.2476, 0.2506, 0.0918], ["Si", 0.0052, 0.4991, 0.0928], ["Si", 0.2477, 0.7497, 0.0912], ["Si", 0.505, 0.999, 0.0917], ["Si", 0.7452, 0.2518, 0.0906], ["Si", 0.5065, 0.4959, 0.0887], ["Si", 0.7509, 0.7475, 0.0903], ["Si", 0.1277, 0.3796, 0.0455], ["Si", 0.3803, 0.1293, 0.0491], ["Si", 0.1297, 0.8804, 0.0443], ["Si", 0.3699, 0.6189, 0.0469], ["Si", 0.635, 0.3726, 0.0379], ["Si", 0.8733, 0.1308, 0.0465], ["Si", 0.6316, 0.8793, 0.044], ["Si", 0.8813, 0.6172, 0.0468], ["Si", 0.9704, 0.2851, 0.0037], ["Si", 0.2863, 0.9845, 0.0021], ["Si", 0.9825, 0.7675, 0.0034], ["Si", 0.2729, 0.4759, 0.9956], ["Si", 0.4792, 0.2601, 0.9968], ["Si", 0.7811, 0.9855, 0.9969], ["Si", 0.4819, 0.7627, 0.0061], ["Si", 0.8114, 0.4609, 0.996], ["B", 0.1321, 0.9117, 0.8065], ["O", 0.82, 0.5248, 0.6573], ["Hf", 0.8695, 0.9962, 0.8898], ["O", 0.5009, 0.2238, 0.7658], ["Hf", 0.8592, 0.6878, 0.6188], ["O", 0.5742, 0.4701, 0.8029], ["O", 0.397, 0.5447, 0.8804], ["O", 0.3731, 0.3749, 0.4695], ["O", 0.9558, 0.4152, 0.775], ["O", 0.3412, 0.0288, 0.746], ["O", 0.7506, 0.5822, 0.5786], ["Hf", 0.9696, 0.2653, 0.8242], ["O", 0.2181, 0.8017, 0.5122], ["Hf", 0.5001, 0.8121, 0.6402], ["O", 0.9363, 0.1242, 0.779], ["O", 0.1204, 0.6138, 0.4767], ["O", 0.1028, 0.8788, 0.645], ["O", 0.8195, 0.8208, 0.8823], ["Hf", 0.5017, 0.1556, 0.6153], ["O", 0.2129, 0.5689, 0.821], ["O", 0.007, 0.6729, 0.7589], ["Hf", 0.4005, 0.8511, 0.7693], ["O", 0.1147, 0.2388, 0.6328], ["O", 0.5728, 0.3047, 0.65], ["Hf", 0.6461, 0.1268, 0.7949], ["O", 0.6353, 0.6815, 0.8806], ["B", 0.7945, 0.9301, 0.716], ["O", 0.3834, 0.3743, 0.9896], ["O", 0.64, 0.693, 0.6454], ["O", 0.5097, 0.7789, 0.5618], ["O", 0.9778, 0.1504, 0.8765], ["O", 0.003, 0.6578, 0.8717], ["O", 0.7302, 0.2757, 0.7431], ["O", 0.7571, 0.816, 0.7103], ["O", 0.0365, 0.211, 0.9637], ["O", 0.2316, 0.7598, 0.7216], ["O", 0.3716, 0.6534, 0.6492], ["O", 0.0202, 0.0699, 0.4974], ["O", 0.2308, 0.631, 0.5796], ["B", 0.2799, 0.2843, 0.5518], ["O", 0.3213, 0.4095, 0.6639], ["O", 0.0053, 0.6979, 0.5736], ["O", 0.9762, 0.6867, 0.6735], ["O", 0.3318, 0.3561, 0.8308], ["Hf", 0.8087, 0.6335, 0.8921], ["O", 0.4361, 0.6627, 0.7525], ["O", 0.9163, 0.958, 0.6997], ["O", 0.0358, 0.9613, 0.9249], ["O", 0.2733, 0.0435, 0.9521], ["Hf", 0.4096, 0.5449, 0.8097], ["O", 0.0631, 0.4025, 0.8566], ["O", 0.0589, 0.9605, 0.5655], ["O", 0.6119, 0.1128, 0.4757], ["Hf", 0.9411, 0.291, 0.6161], ["O", 0.9507, 0.3405, 0.6866], ["O", 0.8313, 0.5293, 0.8384], ["O", 0.5181, 0.6944, 0.9608], ["O", 0.5185, 0.5111, 0.588], ["Hf", 0.0987, 0.7995, 0.8995], ["O", 0.2384, 0.4048, 0.5595], ["O", 0.6664, 0.7421, 0.7867], ["O", 0.0255, 0.7183, 0.9557], ["O", 0.2926, 0.234, 0.7307], ["Hf", 0.1702, 0.8127, 0.5793], ["Hf", 0.6376, 0.8416, 0.8398], ["B", 0.4326, 0.8761, 0.5502], ["B", 0.3511, 0.1221, 0.7171], ["O", 0.7795, 0.2658, 0.8261], ["O", 0.1372, 0.1744, 0.7977], ["O", 0.2464, 0.8656, 0.8071], ["Hf", 0.4419, 0.7179, 0.899], ["O", 0.7371, 0.0323, 0.7352], ["O", 0.3421, 0.8904, 0.5828], ["Hf", 0.3016, 0.5895, 0.7084], ["O", 0.513, 0.9081, 0.8934], ["O", 0.8364, 0.8683, 0.6131], ["O", 0.238, 0.2825, 0.9135], ["O", 0.509, 0.1552, 0.8464], ["O", 0.3873, 0.8762, 0.9953], ["O", 0.5058, 0.1797, 0.9523], ["O", 0.4538, 0.9482, 0.5129], ["O", 0.858, 0.1422, 0.6499], ["Hf", 0.1498, 0.3086, 0.6912], ["Hf", 0.4718, 0.3354, 0.7108], ["O", 0.1327, 0.4952, 0.7071], ["O", 0.7736, 0.5565, 0.7419], ["Hf", 0.3463, 0.5039, 0.6064], ["B", 0.0127, 0.0605, 0.5426], ["Hf", 0.9393, 0.5291, 0.7113], ["O", 0.6223, 0.19, 0.5672], ["O", 0.2384, 0.2255, 0.5132], ["Hf", 0.8669, 0.1738, 0.7167], ["O", 0.9755, 0.4569, 0.5041], ["O", 0.4208, 0.1452, 0.68], ["Hf", 0.9547, 0.9907, 0.6273], ["O", 0.9527, 0.1386, 0.5713], ["O", 0.5386, 0.9584, 0.7949], ["Hf", 0.3379, 0.1914, 0.8072], ["O", 0.7362, 0.0132, 0.8408], ["O", 0.2199, 0.5178, 0.9481], ["O", 0.0093, 0.4566, 0.6027], ["O", 0.8794, 0.8811, 0.4716], ["Hf", 0.6129, 0.6363, 0.5415], ["O", 0.4498, 0.7422, 0.8293], ["O", 0.3609, 0.2347, 0.581], ["O", 0.0532, 0.9027, 0.8416], ["Hf", 0.6564, 0.473, 0.6346], ["Hf", 0.7419, 0.4276, 0.7904], ["Hf", 0.0803, 0.5347, 0.5523], ["O", 0.7669, 0.3393, 0.59], ["Hf", 0.0312, 0.5625, 0.8152], ["Hf", 0.137, 0.133, 0.915], ["O", 0.4999, 0.8325, 0.7054], ["Hf", 0.6317, 0.6828, 0.7258], ["O", 0.5442, 0.9815, 0.6233], ["O", 0.272, 0.7778, 0.9089], ["O", 0.8705, 0.8658, 0.9974], ["Hf", 0.2348, 0.441, 0.8843], ["O", 0.7713, 0.0313, 0.9452], ["O", 0.0677, 0.1536, 0.7196], ["B", 0.0661, 0.1025, 0.7651], ["O", 0.0905, 0.965, 0.7647], ["O", 0.7195, 0.7272, 0.5011], ["O", 0.3651, 0.4528, 0.7485], ["O", 0.284, 0.089, 0.8644], ["B", 0.7123, 0.2683, 0.5563], ["O", 0.796, 0.5244, 0.9468], ["O", 0.5362, 0.532, 0.497], ["O", 0.5678, 0.4999, 0.6957], ["Hf", 0.4405, 0.0736, 0.9006], ["O", 0.7524, 0.2819, 0.5121], ["Hf", 0.0608, 0.814, 0.7137]]}, "structure_after_r2scan": {"lattice_angstrom": [[10.88, 0.0, 0.0], [0.0, 10.88, 0.0], [0.0, 0.0, 29.741]], "sites_fractional": [["Si", 0.9763, 0.9915, 0.453], ["Si", 0.2755, 0.2708, 0.4605], ["Si", 0.0198, 0.5143, 0.455], ["Si", 0.2128, 0.7386, 0.4622], ["Si", 0.5141, 0.0076, 0.4641], ["Si", 0.7146, 0.2249, 0.4624], ["Si", 0.4781, 0.4818, 0.4521], ["Si", 0.7794, 0.7805, 0.455], ["Si", 0.1277, 0.3698, 0.4125], ["Si", 0.3737, 0.1178, 0.4163], ["Si", 0.1204, 0.877, 0.4111], ["Si", 0.366, 0.6342, 0.4142], ["Si", 0.6229, 0.3693, 0.4114], ["Si", 0.8629, 0.1328, 0.412], ["Si", 0.6227, 0.8763, 0.4131], ["Si", 0.8759, 0.6255, 0.4117], ["Si", 0.9981, 0.2496, 0.3669], ["Si", 0.2505, 0.9995, 0.3672], ["Si", 0.9995, 0.7491, 0.3654], ["Si", 0.2497, 0.5011, 0.367], ["Si", 0.4967, 0.2434, 0.3671], ["Si", 0.7461, 0.0009, 0.3663], ["Si", 0.4982, 0.7498, 0.3675], ["Si", 0.7494, 0.498, 0.367], ["Si", 0.125, 0.125, 0.3201], ["Si", 0.375, 0.375, 0.3201], ["Si", 0.125, 0.625, 0.3201], ["Si", 0.375, 0.875, 0.3201], ["Si", 0.625, 0.125, 0.3201], ["Si", 0.875, 0.375, 0.3201], ["Si", 0.625, 0.625, 0.3201], ["Si", 0.875, 0.875, 0.3201], ["Si", 0.0, 0.0, 0.2744], ["Si", 0.25, 0.25, 0.2744], ["Si", 0.0, 0.5, 0.2744], ["Si", 0.25, 0.75, 0.2744], ["Si", 0.5, 0.0, 0.2744], ["Si", 0.75, 0.25, 0.2744], ["Si", 0.5, 0.5, 0.2744], ["Si", 0.75, 0.75, 0.2744], ["Si", 0.125, 0.375, 0.2286], ["Si", 0.375, 0.125, 0.2286], ["Si", 0.125, 0.875, 0.2286], ["Si", 0.375, 0.625, 0.2286], ["Si", 0.625, 0.375, 0.2286], ["Si", 0.875, 0.125, 0.2286], ["Si", 0.625, 0.875, 0.2286], ["Si", 0.875, 0.625, 0.2286], ["Si", 0.0, 0.25, 0.1829], ["Si", 0.25, 0.0, 0.1829], ["Si", 0.0, 0.75, 0.1829], ["Si", 0.25, 0.5, 0.1829], ["Si", 0.5, 0.25, 0.1829], ["Si", 0.75, 0.0, 0.1829], ["Si", 0.5, 0.75, 0.1829], ["Si", 0.75, 0.5, 0.1829], ["Si", 0.125, 0.125, 0.1372], ["Si", 0.375, 0.375, 0.1372], ["Si", 0.125, 0.625, 0.1372], ["Si", 0.375, 0.875, 0.1372], ["Si", 0.625, 0.125, 0.1372], ["Si", 0.875, 0.375, 0.1372], ["Si", 0.625, 0.625, 0.1372], ["Si", 0.875, 0.875, 0.1372], ["Si", 0.0035, 0.0003, 0.0903], ["Si", 0.2486, 0.2503, 0.0917], ["Si", 0.0061, 0.4989, 0.0925], ["Si", 0.2481, 0.7489, 0.0907], ["Si", 0.5047, 0.9984, 0.0919], ["Si", 0.7464, 0.2508, 0.0907], ["Si", 0.5073, 0.4944, 0.0887], ["Si", 0.752, 0.746, 0.0904], ["Si", 0.1283, 0.378, 0.0451], ["Si", 0.3803, 0.1282, 0.0489], ["Si", 0.1286, 0.8764, 0.0424], ["Si", 0.3706, 0.6173, 0.0469], ["Si", 0.6367, 0.3726, 0.0374], ["Si", 0.8762, 0.1307, 0.0468], ["Si", 0.6305, 0.8775, 0.0447], ["Si", 0.8799, 0.6152, 0.046], ["Si", 0.9717, 0.2838, 0.0031], ["Si", 0.2878, 0.9825, 0.0019], ["Si", 0.9774, 0.7646, 0.0012], ["Si", 0.2745, 0.4746, 0.9956], ["Si", 0.4802, 0.2594, 0.997], ["Si", 0.7788, 0.9863, 0.9991], ["Si", 0.4823, 0.7615, 0.0059], ["Si", 0.8138, 0.4573, 0.9955], ["B", 0.1491, 0.9121, 0.8044], ["O", 0.8281, 0.5241, 0.6561], ["Hf", 0.8707, 0.0012, 0.8933], ["O", 0.5118, 0.2224, 0.7653], ["Hf", 0.8635, 0.6902, 0.6184], ["O", 0.5849, 0.4727, 0.7988], ["O", 0.4043, 0.5458, 0.879], ["O", 0.3779, 0.3789, 0.4682], ["O", 0.9649, 0.4155, 0.7738], ["O", 0.3568, 0.0276, 0.7435], ["O", 0.7633, 0.5811, 0.5758], ["Hf", 0.9796, 0.2633, 0.8233], ["O", 0.2256, 0.8021, 0.5104], ["Hf", 0.5112, 0.8127, 0.6386], ["O", 0.9466, 0.1241, 0.7772], ["O", 0.1249, 0.6165, 0.4731], ["O", 0.113, 0.8791, 0.6431], ["O", 0.8319, 0.8252, 0.881], ["Hf", 0.5101, 0.1585, 0.6139], ["O", 0.224, 0.5685, 0.8167], ["O", 0.0173, 0.6725, 0.7569], ["Hf", 0.4182, 0.8534, 0.768], ["O", 0.1277, 0.2429, 0.6314], ["O", 0.5852, 0.3049, 0.6485], ["Hf", 0.6551, 0.1256, 0.7954], ["O", 0.6503, 0.6845, 0.8822], ["B", 0.8041, 0.9287, 0.7142], ["O", 0.3842, 0.3729, 0.9884], ["O", 0.6528, 0.6966, 0.6389], ["O", 0.5156, 0.7818, 0.5596], ["O", 0.9839, 0.1485, 0.8752], ["O", 0.0152, 0.6593, 0.8686], ["O", 0.7391, 0.2793, 0.7407], ["O", 0.7658, 0.8143, 0.7072], ["O", 0.0364, 0.2129, 0.9616], ["O", 0.2401, 0.7571, 0.7179], ["O", 0.3834, 0.6552, 0.6468], ["O", 0.0248, 0.0718, 0.4957], ["O", 0.2383, 0.6323, 0.5782], ["B", 0.2873, 0.2881, 0.5506], ["O", 0.3338, 0.4113, 0.6625], ["O", 0.0118, 0.7002, 0.5722], ["O", 0.9853, 0.6866, 0.6715], ["O", 0.3419, 0.3559, 0.8301], ["Hf", 0.8252, 0.6355, 0.8935], ["O", 0.4473, 0.6641, 0.7512], ["O", 0.9264, 0.9553, 0.6979], ["O", 0.0392, 0.9617, 0.9242], ["O", 0.275, 0.0424, 0.9518], ["Hf", 0.4196, 0.5459, 0.8088], ["O", 0.0746, 0.4025, 0.8546], ["O", 0.0659, 0.9607, 0.5632], ["O", 0.6163, 0.1148, 0.4735], ["Hf", 0.9524, 0.2918, 0.6159], ["O", 0.962, 0.3413, 0.6854], ["O", 0.8403, 0.5307, 0.8389], ["O", 0.52, 0.694, 0.9605], ["O", 0.5266, 0.5092, 0.5861], ["Hf", 0.1031, 0.8008, 0.8985], ["O", 0.245, 0.4078, 0.5575], ["O", 0.6796, 0.746, 0.7861], ["O", 0.0048, 0.7164, 0.951], ["O", 0.305, 0.2339, 0.7296], ["Hf", 0.1762, 0.813, 0.5789], ["Hf", 0.6516, 0.841, 0.8411], ["B", 0.4386, 0.879, 0.549], ["B", 0.3651, 0.1236, 0.716], ["O", 0.7898, 0.2659, 0.8243], ["O", 0.1472, 0.1745, 0.7962], ["O", 0.2645, 0.8687, 0.8036], ["Hf", 0.4489, 0.719, 0.8982], ["O", 0.7479, 0.0306, 0.7337], ["O", 0.347, 0.8937, 0.5806], ["Hf", 0.3143, 0.5897, 0.7068], ["O", 0.5193, 0.9087, 0.8922], ["O", 0.8465, 0.8714, 0.6109], ["O", 0.2448, 0.2823, 0.9128], ["O", 0.5173, 0.1544, 0.8462], ["O", 0.3887, 0.8748, 0.9939], ["O", 0.5076, 0.18, 0.9522], ["O", 0.4593, 0.9523, 0.5115], ["O", 0.8697, 0.1431, 0.649], ["Hf", 0.1622, 0.3087, 0.6904], ["Hf", 0.4879, 0.3369, 0.7108], ["O", 0.1444, 0.4949, 0.7055], ["O", 0.7857, 0.5571, 0.7408], ["Hf", 0.3548, 0.5046, 0.6051], ["B", 0.0213, 0.0622, 0.5414], ["Hf", 0.9502, 0.5289, 0.7096], ["O", 0.6317, 0.1907, 0.5657], ["O", 0.2462, 0.2266, 0.5122], ["Hf", 0.8755, 0.175, 0.7161], ["O", 0.9817, 0.4601, 0.5033], ["O", 0.434, 0.1488, 0.6786], ["Hf", 0.9649, 0.9911, 0.6263], ["O", 0.965, 0.1426, 0.5698], ["O", 0.5528, 0.9593, 0.7943], ["Hf", 0.347, 0.1917, 0.8067], ["O", 0.744, 0.0166, 0.8423], ["O", 0.2234, 0.5181, 0.9476], ["O", 0.018, 0.4588, 0.6025], ["O", 0.8817, 0.8839, 0.4695], ["Hf", 0.62, 0.6377, 0.5422], ["O", 0.4655, 0.7406, 0.8287], ["O", 0.371, 0.2407, 0.5793], ["O", 0.074, 0.9007, 0.8401], ["Hf", 0.6669, 0.4718, 0.6325], ["Hf", 0.7546, 0.4298, 0.7902], ["Hf", 0.086, 0.5373, 0.5523], ["O", 0.7793, 0.3384, 0.5879], ["Hf", 0.0429, 0.5615, 0.8134], ["Hf", 0.1419, 0.1336, 0.9148], ["O", 0.5144, 0.8315, 0.7035], ["Hf", 0.6438, 0.6817, 0.7268], ["O", 0.5495, 0.9833, 0.6203], ["O", 0.2765, 0.7757, 0.9076], ["O", 0.869, 0.8673, 0.9966], ["Hf", 0.2436, 0.44, 0.884], ["O", 0.7679, 0.035, 0.9474], ["O", 0.0786, 0.1534, 0.7179], ["B", 0.0767, 0.1021, 0.7634], ["O", 0.1025, 0.965, 0.7632], ["O", 0.7224, 0.7312, 0.5007], ["O", 0.3776, 0.4526, 0.7469], ["O", 0.2912, 0.0913, 0.8638], ["B", 0.7225, 0.2682, 0.5549], ["O", 0.8027, 0.5185, 0.9457], ["O", 0.5446, 0.5382, 0.4952], ["O", 0.579, 0.5036, 0.6931], ["Hf", 0.4462, 0.074, 0.9002], ["O", 0.7602, 0.2821, 0.5101], ["Hf", 0.0699, 0.8123, 0.7127]]}, "definitions": "The barrier for holes is the channel's valence edge less the insulator's, and that for electrons is the insulator's conduction edge less the channel's. By our own rule, the glass's valence edge passes over one filled level for every 20 anions, which in oxides usually puts it 0.2 to 0.7 eV under the highest, and with nitrogen can put it further. Its conduction edge passes over up to as many empty levels that are spread over fewer than ten atoms.", "run_times": ["r²SCAN and HSE06 on the channel's crystal in our DFT code (8 atoms): 26 s on 16 vCPUs (Intel Xeon).", "melt, quench and vibrations of the glass with PET-MAD, 6 runs (116 atoms): 1,076 to 4,463 s each on 4 vCPUs (AMD EPYC, Intel Xeon).", "r²SCAN relaxation of the glass in our DFT code, 6 runs (116 atoms): 196 to 1,174 s each on 16 vCPUs (AMD EPYC, Intel Xeon).", "levels of the glass in our DFT code, once with HSE06 and twice with dielectric-dependent PBE0, 6 runs (116 atoms): 834 to 1,668 s each on 16 vCPUs (Intel Xeon).", "melt and quench of the insulator on the channel with PET-MAD, 10 runs (220 atoms): 601 to 1,314 s each on 16 vCPUs (AMD EPYC, Intel Xeon).", "r²SCAN relaxation of the stack in our DFT code, 10 runs (220 atoms): 128 to 435 s each on 16 vCPUs (AMD EPYC, Intel Xeon)."]}